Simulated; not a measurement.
{"formula": "Mn2GeS4", "space_group": "Pnma", "property": "phonon spectrum", "method": {"name": "harmonic phonons by finite displacements in r²SCAN", "program": "The DFT code for the forces and phonopy 4.13 for the interpolation, with our own scripts for the force constants and sums", "known_error": "In our tests of r²SCAN on magnetic insulators, mostly with a U, the highest optical frequency at Γ, without any longitudinal shift, was typically 1% from the measured one and at worst 35% (17 crystals), and the entropy, which lacks the spins' part, up to 22% too low (4)."}, "notes": ["The force constants are from frozen waves at 8 distinct wavevectors, on a superlattice that is at least 12 Å across.", "The LO–TO splitting is from Born charges and ε∞ found by perturbation theory with PBEsol+U, on the crystal as relaxed in PBEsol+U, with a U of 3.9 eV on Mn, so the longitudinal modes and the highest frequency are less sure than the rest.", "The optical frequencies at Γ are without the shift of the longitudinal modes.", "The sums over the modes are given whether or not the crystal survives to each temperature, and leave out anharmonicity, thermal expansion and the spins' part.", "An instability between the calculated wavevectors could be missed, as could a weak one to a uniform strain.", "The Debye temperature is that of a Debye spectrum with the same mean frequency, and can lie far from the usual one, which rests on the sound waves.", "The dispersion's lines are in the reciprocal axes of the conventional cell, and run from Γ up to the wave that doubles the primitive cell. A point with * is interpolated, which is least sure for the lowest branches, and can make a real mode imaginary. At ζ = 0 the longitudinal modes have their shift for that direction.", "Wavevectors q are in the reciprocal axes of the conventional cell.", "The remaining notes are on the crystal's structure and ground state.", "r²SCAN can choose the wrong magnetic order, or give one to a crystal that really has none."], "caution": "The crystal's structure or ground state is in some doubt; see the notes after the results.", "values": {"has_imaginary_modes": false, "highest_frequency_cm-1": 432, "optical_frequencies_at_gamma_cm-1": [52, 60, 67, 74, 75, 76, 86, 90, 93, 93, 96, 98, 98, 99, 107, 109, 109, 112, 113, 117, 120, 128, 132, 140, 140, 146, 151, 151, 162, 164, 165, 168, 170, 176, 176, 176, 179, 180, 186, 195, 199, 207, 210, 212, 213, 213, 216, 220, 226, 228, 231, 232, 233, 233, 245, 247, 249, 250, 251, 252, 261, 263, 272, 275, 278, 361, 361, 362, 362, 366, 367, 367, 369, 374, 375, 381, 401, 412, 414, 415, 417], "highest_longitudinal_frequency_at_gamma_cm-1": 432, "frequencies_at_zone_boundary_cm-1": {"q = (1/2, 0, 0)": [34, 34, 34, 34, 63, 63, 71, 71, 85, 85, 87, 87, 94, 94, 97, 97, 102, 102, 110, 110, 111, 111, 124, 124, 125, 125, 141, 141, 144, 144, 161, 161, 172, 172, 174, 174, 178, 178, 180, 180, 183, 183, 194, 194, 208, 208, 211, 211, 215, 215, 225, 225, 232, 232, 233, 233, 246, 246, 250, 250, 250, 250, 258, 258, 267, 267, 278, 278, 362, 362, 362, 362, 367, 367, 368, 368, 375, 375, 402, 402, 413, 413, 417, 417], "q = (0, 1/2, 0)": [58, 58, 59, 59, 71, 71, 74, 74, 82, 82, 94, 94, 98, 98, 102, 102, 102, 102, 112, 112, 112, 112, 126, 126, 136, 136, 139, 139, 155, 155, 155, 155, 161, 161, 162, 162, 175, 175, 176, 176, 193, 193, 199, 199, 202, 202, 207, 207, 219, 219, 228, 228, 233, 233, 234, 234, 236, 236, 247, 247, 250, 250, 259, 259, 273, 273, 274, 274, 360, 360, 361, 361, 368, 368, 368, 368, 392, 392, 393, 393, 413, 413, 413, 413], "q = (1/2, 0, 1/2)": [60, 60, 72, 72, 73, 73, 76, 76, 83, 83, 83, 83, 86, 86, 102, 102, 106, 106, 110, 110, 117, 117, 122, 122, 136, 136, 142, 142, 153, 153, 156, 156, 159, 159, 159, 159, 167, 167, 190, 190, 192, 192, 196, 196, 202, 202, 203, 203, 211, 211, 211, 211, 224, 224, 228, 228, 249, 249, 251, 251, 252, 252, 260, 260, 270, 270, 284, 284, 369, 369, 372, 372, 373, 373, 373, 373, 376, 376, 380, 380, 410, 410, 422, 422], "q = (1/2, 1/2, 0)": [60, 60, 60, 60, 66, 66, 66, 66, 91, 91, 91, 91, 102, 102, 102, 102, 108, 108, 108, 108, 115, 115, 115, 115, 140, 140, 140, 140, 156, 156, 156, 156, 161, 161, 161, 161, 175, 175, 175, 175, 196, 196, 196, 196, 205, 205, 205, 205, 223, 223, 223, 223, 233, 233, 233, 233, 245, 245, 245, 245, 251, 251, 251, 251, 274, 274, 274, 274, 361, 361, 361, 361, 368, 368, 368, 368, 393, 393, 393, 393, 413, 413, 413, 413], "q = (0, 0, 1/2)": [60, 60, 68, 68, 69, 69, 75, 75, 83, 83, 85, 85, 89, 89, 100, 100, 103, 103, 114, 114, 122, 122, 122, 122, 133, 133, 144, 144, 152, 152, 154, 154, 159, 159, 164, 164, 167, 167, 188, 188, 194, 194, 195, 195, 196, 196, 206, 206, 209, 209, 212, 212, 224, 224, 230, 230, 248, 248, 251, 251, 253, 253, 261, 261, 268, 268, 285, 285, 369, 369, 371, 371, 372, 372, 374, 374, 376, 376, 381, 381, 410, 410, 423, 423], "q = (1/2, 1/2, 1/2)": [71, 71, 71, 71, 85, 85, 85, 85, 92, 92, 92, 92, 96, 96, 96, 96, 105, 105, 105, 105, 113, 113, 113, 113, 141, 141, 141, 141, 149, 149, 149, 149, 163, 163, 163, 163, 176, 176, 176, 176, 195, 195, 195, 195, 205, 205, 205, 205, 219, 219, 219, 219, 232, 232, 232, 232, 242, 242, 242, 242, 254, 254, 254, 254, 274, 274, 274, 274, 372, 372, 372, 372, 373, 373, 373, 373, 382, 382, 382, 382, 412, 412, 412, 412], "q = (0, 1/2, 1/2)": [75, 75, 76, 76, 82, 82, 85, 85, 87, 87, 90, 90, 94, 94, 103, 103, 103, 103, 105, 105, 114, 114, 114, 114, 137, 137, 142, 142, 148, 148, 154, 154, 162, 162, 165, 165, 172, 172, 181, 181, 191, 191, 196, 196, 207, 207, 207, 207, 217, 217, 220, 220, 230, 230, 233, 233, 242, 242, 242, 242, 254, 254, 254, 254, 270, 270, 277, 277, 369, 369, 372, 372, 373, 373, 376, 376, 382, 382, 383, 383, 411, 411, 414, 414]}, "dispersion_cm-1": {"(ζ, 0, 0)": {"ζ = 0": [0, 0, 0, 52, 60, 67, 74, 75, 76, 86, 90, 93, 93, 96, 98, 98, 99, 107, 109, 112, 113, 113, 117, 120, 128, 132, 140, 140, 146, 151, 151, 162, 164, 166, 170, 176, 176, 176, 179, 180, 184, 186, 197, 199, 207, 210, 213, 213, 215, 216, 220, 226, 231, 232, 233, 233, 245, 247, 249, 250, 251, 252, 252, 263, 264, 272, 275, 278, 361, 361, 362, 362, 366, 367, 367, 369, 375, 375, 401, 401, 412, 415, 415, 417], "ζ = 1/4*": [17, 18, 33, 46, 50, 68, 73, 79, 85, 85, 86, 89, 91, 94, 97, 99, 103, 106, 106, 110, 111, 112, 120, 122, 128, 130, 139, 141, 145, 148, 156, 162, 167, 170, 171, 174, 177, 178, 179, 180, 183, 185, 196, 197, 207, 209, 211, 214, 214, 216, 223, 226, 232, 232, 233, 233, 245, 247, 249, 249, 250, 251, 255, 262, 264, 270, 276, 278, 361, 362, 362, 362, 367, 367, 367, 369, 375, 375, 402, 402, 412, 414, 416, 417], "ζ = 1/2": [34, 34, 34, 34, 63, 63, 71, 71, 85, 85, 87, 87, 94, 94, 97, 97, 102, 102, 110, 110, 111, 111, 124, 124, 125, 125, 141, 141, 144, 144, 161, 161, 172, 172, 174, 174, 178, 178, 180, 180, 183, 183, 194, 194, 208, 208, 211, 211, 215, 215, 225, 225, 232, 232, 233, 233, 246, 246, 250, 250, 250, 250, 258, 258, 267, 267, 278, 278, 362, 362, 362, 362, 367, 367, 368, 368, 375, 375, 402, 402, 413, 413, 417, 417]}, "(0, ζ, 0)": {"ζ = 0": [0, 0, 0, 52, 60, 67, 75, 75, 76, 86, 91, 93, 93, 98, 98, 99, 102, 107, 109, 109, 113, 113, 117, 120, 128, 132, 140, 140, 146, 151, 156, 162, 164, 165, 168, 172, 176, 176, 176, 179, 180, 186, 195, 199, 207, 212, 213, 213, 216, 220, 226, 228, 231, 232, 233, 233, 239, 245, 249, 250, 251, 252, 256, 261, 263, 272, 275, 278, 361, 361, 362, 362, 366, 367, 369, 375, 375, 381, 394, 401, 412, 414, 415, 417], "ζ = 1/4*": [29, 31, 55, 63, 64, 71, 72, 77, 80, 82, 90, 92, 94, 97, 98, 102, 105, 106, 107, 107, 110, 119, 122, 125, 127, 130, 146, 146, 148, 154, 155, 159, 161, 162, 163, 166, 170, 174, 184, 185, 189, 190, 191, 192, 204, 206, 210, 216, 219, 223, 224, 226, 229, 230, 236, 237, 239, 241, 247, 250, 250, 250, 256, 261, 267, 272, 274, 277, 360, 361, 361, 361, 366, 368, 369, 371, 382, 387, 395, 399, 412, 414, 414, 416], "ζ = 1/2": [58, 58, 59, 59, 71, 71, 74, 74, 82, 82, 94, 94, 98, 98, 102, 102, 102, 102, 112, 112, 112, 112, 126, 126, 136, 136, 139, 139, 155, 155, 155, 155, 161, 161, 162, 162, 175, 175, 176, 176, 193, 193, 199, 199, 202, 202, 207, 207, 219, 219, 228, 228, 233, 233, 234, 234, 236, 236, 247, 247, 250, 250, 259, 259, 273, 273, 274, 274, 360, 360, 361, 361, 368, 368, 368, 368, 392, 392, 393, 393, 413, 413, 413, 413]}, "(0, 0, ζ)": {"ζ = 0": [0, 0, 0, 52, 60, 67, 74, 75, 76, 86, 90, 93, 93, 96, 98, 98, 99, 107, 109, 109, 113, 113, 117, 120, 128, 132, 140, 140, 146, 151, 151, 162, 164, 165, 168, 170, 176, 176, 179, 180, 186, 192, 195, 199, 207, 210, 212, 213, 213, 216, 220, 226, 228, 232, 233, 233, 234, 245, 247, 249, 250, 251, 253, 261, 272, 275, 278, 296, 361, 361, 362, 366, 366, 367, 367, 369, 375, 375, 381, 401, 414, 415, 417, 432], "ζ = 1/4*": [36, 37, 56, 70, 71, 72, 75, 76, 80, 83, 86, 89, 91, 93, 95, 97, 105, 106, 107, 113, 114, 119, 119, 124, 127, 131, 137, 138, 146, 149, 151, 154, 157, 164, 169, 169, 175, 180, 184, 189, 189, 190, 197, 198, 199, 204, 206, 211, 212, 213, 219, 219, 221, 228, 229, 237, 239, 241, 247, 252, 255, 255, 257, 259, 271, 273, 278, 293, 365, 366, 367, 369, 370, 370, 372, 372, 372, 375, 379, 393, 412, 413, 420, 428], "ζ = 1/2": [60, 60, 68, 68, 69, 69, 75, 75, 83, 83, 85, 85, 89, 89, 100, 100, 103, 103, 114, 114, 122, 122, 122, 122, 133, 133, 144, 144, 152, 152, 154, 154, 159, 159, 164, 164, 167, 167, 188, 188, 194, 194, 195, 195, 196, 196, 206, 206, 209, 209, 212, 212, 224, 224, 230, 230, 248, 248, 251, 251, 253, 253, 261, 261, 268, 268, 285, 285, 369, 369, 371, 371, 372, 372, 374, 374, 376, 376, 381, 381, 410, 410, 423, 423]}}, "density_of_states": {"bin_width_cm-1": 25, "percent_of_modes": [0, 1, 6, 11, 11, 6, 10, 8, 10, 9, 7, 2, 0, 0, 10, 5, 5, 0]}, "mean_frequency_cm-1": 206, "mean_frequency_by_element_cm-1": {"Mn": 134, "Ge": 208, "S": 242}, "debye_temperature_of_the_mean_frequency_K": 396, "widest_gap_cm-1": 64, "branch_groups": [{"branches": 68, "range_cm-1": [0, 296], "kinetic_energy_percent": {"S": 53, "Mn": 35, "Ge": 12}}, {"branches": 12, "range_cm-1": [360, 402], "kinetic_energy_percent": {"S": 79, "Ge": 19}}, {"branches": 4, "range_cm-1": [409, 432], "kinetic_energy_percent": {"S": 69, "Ge": 31}}], "zero_point_energy_meV_per_atom": 38.4, "vibrational_free_energy_meV_per_atom": {"50 K": 38, "100 K": 35, "200 K": 19, "298 K": -7, "600 K": -129, "1000 K": -350}, "vibrational_entropy_J_per_K_mol_atoms": {"50 K": 2.7, "100 K": 9.3, "200 K": 21.2, "298 K": 29.8, "600 K": 46.4, "1000 K": 58.9}, "isochoric_heat_capacity_J_per_K_mol_atoms": {"50 K": 5.8, "100 K": 13.5, "200 K": 20.4, "298 K": 22.6, "600 K": 24.3, "1000 K": 24.7}, "isochoric_specific_heat_at_298_K_J_per_g_K": 0.51, "mean_on_site_force_constant_N_per_m": {"Mn": 69, "Ge": 256, "S": 129}, "rms_displacement_along_one_axis_at_298_K_Å": {"Mn": 0.114, "Ge": 0.089, "S": 0.097}, "rms_displacement_along_one_axis_at_0_K_Å": {"Mn": 0.052, "Ge": 0.041, "S": 0.052}, "rms_displacement_by_axis_at_298_K_Å": {"Mn": {"a": 0.115, "b": 0.115, "c": 0.111}, "Ge": {"a": 0.093, "b": 0.095, "c": 0.078}, "S": {"a": 0.099, "b": 0.1, "c": 0.091}}}, "structure": {"cell": {"a": 12.717, "b": 7.403, "c": 6.021}, "sites": [["Mn", "4a", 0, 0, 0], ["Mn", "4c", 0.2287, 0.25, 0.4933], ["Ge", "4c", 0.4105, 0.25, 0.9146], ["S", "4c", 0.0702, 0.25, 0.7426], ["S", "4c", 0.4073, 0.25, 0.2789], ["S", "8d", 0.1677, 0.5157, 0.2495]], "relaxed_in": "r²SCAN", "starting_structure": "a calculated one from the Materials Project"}, "ground_state": {"method": "r²SCAN", "program": "dft", "energy_above_hull_meV_per_atom": 0, "magnetic_order": "antiferromagnetic"}, "notes_on_the_results": {"notes": ["The zone's boundary is listed only where a wave doubles the cell. The softest mode there has 39% of its kinetic energy on S, 38% on Mn and 23% on Ge, and moves the atoms mostly along b.", "The forces are those of its calculated antiferromagnetic order at 0 K.", "The remaining notes are on the crystal's structure and ground state.", "Without a U, the gap in r²SCAN of a compound with moments on an open d shell can be several times too narrow."]}, "run_times": {"this_property": ["r²SCAN single point, 115 runs (spin-polarised): from 42 s (28 atoms, 64 k-points) to 3.8 min (56 atoms, 32 k-points) on 16 vCPUs (AMD EPYC), summing to 4.4 h.", "PBEsol+U single point (28 atoms, 18 k-points, spin-polarised): 23 s on 4 vCPUs (AMD EPYC).", "PBEsol+U single point (28 atoms, 90 k-points, spin-polarised): 22 s on 16 vCPUs (AMD EPYC).", "PBEsol+U relaxation (28 atoms, 18 k-points, spin-polarised, 5 steps): 14 s on 16 vCPUs (AMD EPYC).", "PBEsol+U single point with band energies, 3 runs (28 atoms, 90 k-points, spin-polarised): from 28 s (bands at 13 k-points) to 60 s (bands at 81 k-points) on 16 vCPUs (AMD EPYC), summing to 2.2 min.", "PBEsol+U DFPT permittivity and Born charges with their ground state (28 atoms, 48 k-points, 192-point k-mesh for the field's response in a reduced basis, spin-polarised): 11 min on 32 vCPUs (AMD EPYC).", "phonopy, phonon spectrum and thermal properties from given force constants (28 atoms): 5 s on 4 vCPUs (AMD EPYC).", "phonopy, phonon density of states from given force constants (28 atoms): 2 s on 4 vCPUs (AMD EPYC).", "phonopy, phonon dispersion from given force constants (28 atoms): 1 s on 4 vCPUs (AMD EPYC).", "Together these used 76 vCPU-hours."]}}